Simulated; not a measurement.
{"formula": "CaScF5", "space_group": "C2/c", "property": "spin–orbit splittings at the band edges", "method": {"name": "r²SCAN with spin–orbit coupling", "program": "dft", "known_error": "In our tests on 11 semiconductors with no atom heavier than tellurium, r²SCAN's split-off energies were typically 5% under the measured ones (in Carrier and Wei, arXiv:cond-mat/0403409), while its gaps are usually too narrow, and its spin splittings have had only one test against measurement (Sakano et al., arXiv:1205.3005)."}, "notes": ["The bands, and so the gap, were made self-consistent with spin–orbit coupling, with no atom moved.", "The crystal has an inversion, which with time reversal keeps every level twofold, so no band's spins are split.", "Coordinates of k are in the reciprocal axes of the conventional cell.", "The remaining notes are on the crystal's structure and ground state.", "The gap of a halide in r²SCAN is typically 25 to 35% too narrow, by our tests."], "caution": "The crystal's structure or ground state is in some doubt; see the notes after the results.", "structure": {"cell": {"a": 9.205, "b": 6.637, "c": 7.815, "beta": 115.12}, "sites": [["Ca", "4e", 0, 0.4584, 0.25], ["Sc", "4a", 0, 0, 0], ["F", "4e", 0, 0.0908, 0.25], ["F", "8f", 0.0127, 0.3007, 0.9672], ["F", "8f", 0.236, 0.0248, 0.6226]], "relaxed_in": "r²SCAN", "starting_structure": "a calculated one from the Open Quantum Materials Database"}, "values": {"r²SCAN_gap_without_the_coupling_eV": 7.22, "r²SCAN_gap_with_the_coupling_eV": 7.22, "valence_top_at": "Γ", "conduction_bottom_at": "zone-boundary point k = (0.5, 0.5, 0)", "valence_spin_splitting_meV": 0, "valence_spin_splitting_coefficient_α_eV_Å": 0, "conduction_spin_splitting_meV": 0, "conduction_spin_splitting_coefficient_α_eV_Å": 0}, "ground_state": {"method": "r²SCAN", "program": "dft", "energy_above_hull_meV_per_atom": 35, "magnetic_order": "none"}, "notes_on_the_results": {"notes": ["Without the coupling, neither edge is a threefold level that lies clear of the other bands, so no split-off energy is given.", "The remaining notes are on the crystal's structure and ground state.", "The crystal's relaxation moved far from the starting structure."]}, "run_times": {"this_property": ["r²SCAN+SOC single point with band energies (14 atoms, 48 k-points, with a search for the band edges over many further k-points): 10 s on 16 vCPUs (AMD EPYC)."]}}